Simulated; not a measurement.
{"material": "amorphous Hf₆₅Zr₃₅ oxide", "nominal_atomic_percent": {"Hf": 21.67, "O": 66.67, "Zr": 11.67}, "how_its_cells_were_made": "The learned potential PET-MAD-S 1.6 cooled 6 melts of about 102 atoms (starting temperature 4300 to 4500 K) at 96 to 290 K/ps, with its pressure corrected to DFT's, to 45% of their starting temperature, and then to 300 K in a few ps. VASP, in r²SCAN+rVV10 without spin, then relaxed each glass's atoms and volume at 0 K. Springs kept the hot anions from pairing. So fast a quench leaves more disorder than a real glass has, and the composition may really crystallise or unmix.", "cell": "Number 4 of 6. One cell's values scatter about the glass's.", "atoms_in_the_cell": {"Hf": 22, "O": 66, "Zr": 11}, "structure": {"method": "A learned potential's quench, last relaxed in r²SCAN+rVV10 by our DFT code.", "cubic_cell_side_angstrom": 10.832, "positions_angstrom": {"Hf": [[3.01, 2.47, 0.17], [9.5, 3.44, 2.95], [9.19, 4.0, 6.91], [8.15, 6.86, 2.26], [6.93, 4.26, 4.48], [1.41, 5.83, 7.98], [4.68, 7.24, 2.02], [0.93, 9.18, 5.66], [6.14, 8.06, 4.98], [6.86, 8.92, 8.54], [7.0, 0.65, 4.16], [1.19, 1.86, 4.75], [3.48, 8.26, 7.51], [7.75, 5.91, 9.27], [6.65, 3.65, 1.1], [4.28, 0.04, 9.32], [4.14, 2.73, 3.84], [3.86, 5.96, 4.83], [2.14, 4.75, 2.26], [9.04, 7.3, 6.05], [0.54, 0.01, 10.38], [5.35, 3.26, 7.23]], "O": [[4.65, 7.21, 6.28], [3.57, 8.85, 1.42], [0.94, 3.95, 8.6], [0.04, 1.94, 10.13], [5.42, 1.78, 5.21], [9.83, 7.95, 1.97], [10.79, 7.47, 4.68], [7.31, 3.42, 6.32], [2.98, 0.96, 4.13], [8.88, 6.33, 0.31], [3.14, 6.65, 8.79], [0.65, 6.9, 9.63], [9.18, 4.42, 9.0], [7.53, 10.53, 2.53], [5.97, 7.03, 8.96], [4.8, 4.14, 5.36], [2.99, 9.3, 9.34], [4.28, 0.75, 0.37], [7.79, 4.92, 2.61], [4.67, 3.59, 0.06], [1.61, 9.47, 3.57], [4.95, 1.37, 7.86], [7.85, 10.59, 8.29], [2.85, 9.72, 6.16], [0.46, 0.04, 8.36], [2.34, 5.48, 6.21], [8.08, 7.58, 4.25], [0.15, 4.91, 2.92], [9.64, 9.98, 10.55], [6.54, 7.84, 1.83], [7.27, 8.3, 6.61], [4.01, 6.48, 0.28], [4.03, 5.41, 2.76], [1.69, 6.59, 1.37], [1.58, 4.01, 0.41], [9.97, 8.97, 6.67], [10.56, 5.81, 6.78], [8.33, 0.24, 5.46], [7.91, 2.48, 3.71], [2.57, 1.77, 6.51], [3.85, 4.13, 8.2], [2.02, 6.37, 3.85], [3.13, 2.83, 2.11], [2.29, 3.77, 4.2], [4.31, 7.86, 3.88], [1.84, 0.71, 1.08], [5.91, 9.87, 10.15], [4.98, 9.69, 7.65], [0.36, 0.32, 5.7], [0.04, 2.08, 3.19], [8.53, 7.85, 9.1], [5.05, 0.62, 2.7], [2.58, 1.35, 9.31], [0.99, 8.94, 0.52], [5.74, 3.43, 2.9], [5.66, 10.04, 4.99], [6.36, 4.35, 8.57], [9.76, 2.1, 7.55], [0.29, 3.33, 5.88], [6.04, 6.07, 4.36], [6.56, 5.33, 0.07], [8.12, 5.86, 7.16], [9.11, 4.69, 4.83], [9.05, 3.44, 1.0], [1.56, 7.82, 7.06], [6.91, 1.83, 0.45]], "Zr": [[9.98, 8.0, 10.63], [4.28, 0.32, 6.1], [3.12, 10.67, 2.3], [6.29, 0.13, 1.06], [0.85, 7.82, 2.75], [9.35, 0.13, 7.14], [1.09, 2.0, 7.9], [4.79, 5.31, 9.56], [2.44, 7.68, 10.58], [10.47, 3.79, 10.42], [0.66, 5.24, 4.98]]}}, "density": {"method": "The volume that VASP's r²SCAN+rVV10 gave after the learned potential's quench.", "known_error": "It was 4% from the measured density (root mean square) in 45 oxide glasses and dense films.", "g_per_cm3": 7.82}, "thermal_conductivity": {"method": "Calculated by the harmonic theory of Allen and Feldman, in r²SCAN+rVV10 without spin, by our plane-wave PAW DFT code. That relaxed the cell's atoms again at its volume, to 0.003 eV/Å, and found its force constants by perturbation theory, at 500 eV and Γ. They were interpolated to 4×4×4 wavevectors, with the long-ranged forces of the Born charges. A mode's diffusivity sums its couplings to the others by the heat flux, and we gave that sum's delta function a Gaussian's standard deviation of 1.1 meV, which is four spacings of the lower half of the modes. The modes have Bose–Einstein statistics, and the structure is frozen at every temperature. Anharmonicity, the long free paths of sound waves, any electrons' heat and a film's interfaces are left out.", "known_error": "It usually reads low, and it failed its check on films. For about 55 bulk oxide glasses at room temperature, it gave a median 0.8 of the measured value, and 0.65 to 1.1 for eight in ten. About a quarter of those were measured as diffusivities, which we multiplied by our own heat capacities. For 19 oxide and nitride films the median was 0.8 too, but that range was 0.5 to 1.6, and it predicted the changes between one laboratory's films no better than assuming none. In–Zn and In–Ga–Zn oxides read 0.45 to 0.75, and no oxide of Hf or Zr could be checked. Other temperatures are nearly unchecked, and the cold values can be much lower still, as Si₃N₄'s was at 100 K.", "at_300_k_w_per_m_k": 0.809, "along_x_y_and_z_at_300_k_w_per_m_k": [0.83, 0.807, 0.788], "by_temperature_w_per_m_k": {"100 K": 0.394, "150 K": 0.549, "200 K": 0.665, "250 K": 0.749, "300 K": 0.809, "400 K": 0.883, "500 K": 0.924, "600 K": 0.949}}, "dielectric_response": {"method": "Perturbation theory in r²SCAN+rVV10 by our DFT code, on a shifted 2×2×2 mesh, with the ions' part from the harmonic modes at Γ. One soft mode can dominate that part in a cell.", "known_error": "These weren't themselves checked against measurements. In 356 oxide cells both constants were a median 2% above those of a method in VASP, whose static constant erred by about 25% against measured oxides. That one was 1.6 to 1.8 times too high for five of nine films with much La or Zr, and only 0.4 to 0.6 of the four highest measured constants, those of Nb₂O₅, SrTa₂O₆, LaLuO₃ and a bismuth borate.", "electronic_dielectric_constant": 4.33, "static_dielectric_constant": 19.1, "mean_born_charges_e": {"Hf": 4.97, "O": -2.49, "Zr": 4.97}}, "notes_on_the_results": {"remarks": ["1 of the 6 melts showed Bragg peaks at first, and ended amorphous only when cooled again, faster."]}, "run_times": ["r²SCAN+rVV10 relaxation, perturbation theory with a field and Allen–Feldman sums in our DFT code (99 atoms): 587 s on 16 vCPUs (AMD EPYC)."]}